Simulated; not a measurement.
{"formula": "Ba6ZrS8", "space_group": "Fm-3m", "property": "band gap under pressure", "method": {"name": "r²SCAN+rVV10, from cells of slightly less and more volume with the shape and atoms relaxed, at 0 K", "program": "dft", "known_error": "In our tests of r²SCAN on nine mostly stiff crystals without moments, the gap's dE/d ln V was on average 1.0 eV from the measured one and its dE/dP 7 meV per GPa, though a soft crystal's error per GPa can be many times that."}, "notes": ["The remaining notes are on the crystal's structure and ground state.", "The gap in r²SCAN+rVV10 is typically 20 to 30% too narrow, by our tests."], "caution": "Some of these results are doubtful; see the notes after them.", "values": {"gap_slope_with_pressure_meV_per_GPa": -20.6, "gap_slope_with_log_volume_eV": 0.93, "least_direct_gap_slope_with_log_volume_eV": 0.93, "hydrostatic_bulk_modulus_GPa": 45.1}, "structure": {"cell": {"a": 12.519}, "sites": [["Ba", "24d", 0, 0.25, 0.25], ["Zr", "4a", 0, 0, 0], ["S", "8c", 0.25, 0.25, 0.25], ["S", "24e", 0.2103, 0, 0]], "relaxed_in": "r²SCAN+rVV10", "starting_structure": "a calculated one, made by putting other elements into a structure from the Materials Project or the Crystallography Open Database and relaxing it with the learned potential PET-OMat"}, "ground_state": {"method": "r²SCAN+rVV10", "program": "dft", "energy_above_hull_meV_per_atom": 46, "band_gap_eV": 2.55, "magnetic_order": "none"}, "notes_on_the_results": {"notes": ["With 2% less and more volume (steps of 0.02 in ln V), and the shape and atoms relaxed, the pressure changes by +0.94 and −0.86 GPa, which is a bulk modulus of 45.1 GPa.", "The r²SCAN+rVV10 gap changes by −20 meV when squeezed and by +17 meV when stretched, so dE/d ln V is 0.93 eV and dE/dP is −20.6 meV per GPa.", "The gap stays direct, so the least direct gap has nearly the same slope.", "A slope of under 1 eV in the volume is within the method's error, so even its sign is unsure."]}, "run_times": {"this_property": ["r²SCAN+rVV10 relaxation in a fixed cell, 3 runs (15 atoms, 5×5×5 k-mesh): from 7 s (1 step) to 11 s (3 steps) on 16 vCPUs (AMD EPYC), summing to 28 s.", "r²SCAN+rVV10 single point with band energies, 3 runs (15 atoms, 3×3×3 k-mesh, bands at 8 k-points): 10 to 12 s each on 4 vCPUs (AMD EPYC), summing to 34 s.", "Together these used 9.7 vCPU-minutes."]}}